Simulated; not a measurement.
{"formula": "La6AsSe2S3", "space_group": "C2/m", "property": "optical response and colour of a metal", "method": {"name": "r²SCAN+rVV10", "program": "dft", "known_error": "In our tests on 21 metals, its reflectance near 633 nm missed the measured one by 4 percentage points in the median, but by 19 to 28 in copper, TiN and AuAl₂, and in an earlier test by 38 in VN."}, "notes": ["The spectrum is that of independent particles, without local fields or spin–orbit coupling. The free electrons' damping isn't calculated, but taken as 0.1 eV. The transitions between bands are smeared by 0.1 eV, and their lifetimes, which would smooth peaks and dips, are left out.", "A reflectance is a flat surface's at normal incidence, and the colour is that of its mirror reflection in daylight. They and ε are means over polarisations. The film is free-standing and has that mean ε, and the sunlight is AM1.5G. The sphere is far smaller than the wavelength, and a value for a range is a mean over photon energy. The dip is the lowest clear local minimum from 390 to 750 nm, and its place is only rough.", "r²SCAN+rVV10 misplaces the f levels of La, so the transitions from or to them are unreliable.", "The lowest plasmon is taken as the first energy at which ε₁ rises through zero with an ε₂ under 2, or under 5 if that zero is sharp. The strongest peak of energy loss can lie far higher."], "values": {"unscreened_plasma_energy_of_free_electrons_eV": 3.72, "least_unscreened_plasma_energy_over_polarisations_eV": 3.22, "polarisation_of_plasmon_and_onset": "in the direction in which the crystal conducts best", "lowest_plasmon_eV": 1.95, "interband_onset_eV": null, "width_of_clear_window_above_plasmon_eV": 0.0, "reflectance_percent": {"450 nm": 22, "550 nm": 13, "633 nm": 21, "650 nm": 29}, "permittivity_at_633_nm": {"ε1": -0.13, "ε2": 1.9}, "dip_in_reflectance": {"wavelength_nm": 580, "reflectance_percent": 11}, "interband_ε2": {"0.5 eV": 63, "0.75 eV": 13, "1 eV": 5.6, "1.25 eV": 3.0, "1.5 eV": 1.9, "2 eV": 1.7, "3 eV": 3.7, "5 eV": 5.5}, "plasmonic_quality_−ε1/ε2_at_633_nm": 0.07, "colour_CIELAB": {"L*": 45, "a*": 10, "b*": -14, "C*": 17}, "sunlight_absorbed_by_an_opaque_piece_percent": 47, "daylight_through_a_10_nm_film_percent": 76, "width_of_hyperbolic_range_eV": 0.0, "absorption_of_a_small_sphere_in_water_um2_per_um3": {"400 to 700 nm": 22, "700 to 1350 nm": 26}, "mean_interband_ε2_from_800_to_2500_nm": 11}, "structure": {"cell": {"a": 18.461, "b": 4.235, "c": 8.475, "beta": 103.35}, "sites": [["La", "4i", 0.1622, 0, 0.592], ["La", "4i", 0.1677, 0, 0.0733], ["La", "4i", 0.497, 0, 0.2521], ["As", "2a", 0, 0, 0], ["Se", "4i", 0.3322, 0, 0.665], ["S", "2c", 0, 0, 0.5], ["S", "4i", 0.333, 0, 0.1672]], "relaxed_in": "r²SCAN+rVV10", "starting_structure": "a calculated one from the Alexandria database"}, "ground_state": {"method": "r²SCAN+rVV10", "program": "dft", "energy_above_hull_meV_per_atom": 9, "magnetic_order": "none"}, "notes_on_the_results": {"notes": ["The free electrons' plasma energy is 3.72 eV (4.0 along b, 3.9 at 47° from a and 3.2 at 34° from c). The plasmon is given for light polarised in the direction in which the crystal conducts best. With the transitions between bands, the lowest plasmon lies at 1.95 eV, where that polarisation's ε₁ rises through zero and ε₂, with the free electrons' part, is 1.8.", "Up to 8 eV, the mean ε₂ of the transitions between bands has local peaks of 4.4 at 2.8 eV and 8.3 at 5.5 eV. For light polarised in the direction in which the crystal conducts best, the ε₂ of the transitions between bands is already over 1 at 0.3 eV, the lowest energy that is looked at, so no onset is given. It is over 1 at the plasmon, so no clear window, in which it would stay under 1, opens there.", "At 633 nm, depending on the polarisation, the reflectance runs from 18 to 24%, a contrast of 6 points.", "Between 0.5 and 5 eV, a small sphere of it in water absorbs with its most prominent peak at 1.66 eV, where its cross-section for each volume is 84 μm² per μm³ and ε is −3.3 + 1.9i for the polarisation that absorbs most. The sphere's plasmon needs ε₁ near −3.5 and a small ε₂.", "From 6.96 eV to 7.37 eV, ε₁ is negative for one polarisation and positive for another, and that is the widest of several such stretches. But to count as hyperbolic it has to be larger in size than ε₂ in both, and no such range is 0.05 eV wide. Within that stretch it comes nearest at 7.10 eV, where ε is −0.33 + 6.7i along b and 0.32 + 6.5i at 51° from a."]}, "run_times": {"this_property": ["r²SCAN+rVV10 single point with independent-particle optics (12 atoms, 200 k-points, 100-point k-mesh for the optics, 228 bands, k·p interpolation between the k-points): 82 s on 16 vCPUs (AMD EPYC)."]}}